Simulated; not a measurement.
{"formula": "Ca3ZnGe5O14", "space_group": "P321", "property": "infrared spectrum", "method": {"name": "r²SCAN, from the harmonic vibrations at Γ and the Born charges", "program": "dft", "known_error": "In our tests of r²SCAN on 200 measured infrared and Raman lines of 41 crystals, half of the frequencies were within 1.6% and nine in ten within 7%, soft ones worst, but no intensity was compared with a measurement."}, "notes": ["By symmetry, the optical modes are 10A1, seen in Raman spectra alone; 12A2, seen in infrared spectra alone; and 22E, seen in both Raman and infrared spectra.", "Only a few kinds of bond are examined in naming a mode's motion, so it may also stretch others.", "The lines are at their harmonic, transverse frequencies. Stability away from Γ wasn't calculated. Intensities are areas, averaged over directions and for a mole of the formula as it's written. A relative one has the largest as 100, and is null where symmetry forbids the line. Brackets give the direction of the field that is absorbed. Only the main shares of the kinetic energy are given.", "The remaining notes are on the crystal's structure and ground state.", "The gap in r²SCAN is typically 20 to 30% too narrow, by our tests."], "values": {"infrared_active_lines": 34, "strongest_line_cm-1": 716, "its_intensity_km_per_mol": 3431, "total_intensity_km_per_mol": 13884, "highest_polar_longitudinal_frequency_cm-1": 870, "lines": [{"frequency_cm-1": 73, "symmetry": "A2 (∥ c)", "relative_intensity": 0, "raman_active": false, "kinetic_energy": "O 72%, Ge 19%"}, {"frequency_cm-1": 86, "symmetry": "E (⊥ c)", "relative_intensity": 8, "raman_active": true, "kinetic_energy": "Ge 58%, O 27%"}, {"frequency_cm-1": 102, "symmetry": "A2 (∥ c)", "relative_intensity": 13, "raman_active": false, "kinetic_energy": "O 70%, Ca 23%"}, {"frequency_cm-1": 112, "symmetry": "E (⊥ c)", "relative_intensity": 26, "raman_active": true, "kinetic_energy": "O 58%, Ge 27%"}, {"frequency_cm-1": 122, "symmetry": "E (⊥ c)", "relative_intensity": 4, "raman_active": true, "kinetic_energy": "Ca 62%, Zn 23%"}, {"frequency_cm-1": 134, "symmetry": "E (⊥ c)", "relative_intensity": 0, "raman_active": true, "kinetic_energy": "Ge 43%, O 30%, Ca 22%"}, {"frequency_cm-1": 163, "symmetry": "A2 (∥ c)", "relative_intensity": 0, "raman_active": false, "kinetic_energy": "Ge 49%, Zn 27%, Ca 15%"}, {"frequency_cm-1": 165, "symmetry": "A1", "relative_intensity": null, "raman_active": true, "kinetic_energy": "Ge 55%, O 26%, Ca 18%"}, {"frequency_cm-1": 169, "symmetry": "E (⊥ c)", "relative_intensity": 8, "raman_active": true, "kinetic_energy": "O 32%, Ge 25%, Ca 23%"}, {"frequency_cm-1": 173, "symmetry": "A1", "relative_intensity": null, "raman_active": true, "kinetic_energy": "Ge 59%, O 24%, Ca 17%"}, {"frequency_cm-1": 176, "symmetry": "A2 (∥ c)", "relative_intensity": 5, "raman_active": false, "kinetic_energy": "Ca 43%, O 28%, Ge 20%"}, {"frequency_cm-1": 207, "symmetry": "E (⊥ c)", "relative_intensity": 11, "raman_active": true, "kinetic_energy": "Ca 58%, O 28%"}, {"frequency_cm-1": 218, "symmetry": "E (⊥ c)", "relative_intensity": 7, "raman_active": true, "kinetic_energy": "O 42%, Ca 38%, Ge 20%"}, {"frequency_cm-1": 221, "symmetry": "A1", "relative_intensity": null, "raman_active": true, "kinetic_energy": "Ca 59%, O 21%, Ge 20%"}, {"frequency_cm-1": 229, "symmetry": "A2 (∥ c)", "relative_intensity": 1, "raman_active": false, "kinetic_energy": "Ge 38%, Ca 27%, Zn 25%"}, {"frequency_cm-1": 240, "symmetry": "E (⊥ c)", "relative_intensity": 16, "raman_active": true, "kinetic_energy": "O 69%"}, {"frequency_cm-1": 254, "symmetry": "E (⊥ c)", "relative_intensity": 6, "raman_active": true, "kinetic_energy": "Ge 39%, O 38%"}, {"frequency_cm-1": 260, "symmetry": "E (⊥ c)", "relative_intensity": 15, "raman_active": true, "kinetic_energy": "O 59%, Ge 38%"}, {"frequency_cm-1": 280, "symmetry": "A1", "relative_intensity": null, "raman_active": true, "kinetic_energy": "O 98%"}, {"frequency_cm-1": 280, "symmetry": "E (⊥ c)", "relative_intensity": 6, "raman_active": true, "kinetic_energy": "O 69%, Ge 25%"}, {"frequency_cm-1": 286, "symmetry": "A2 (∥ c)", "relative_intensity": 18, "raman_active": false, "kinetic_energy": "Ca 41%, O 29%, Zn 17%"}, {"frequency_cm-1": 287, "symmetry": "A2 (∥ c)", "relative_intensity": 2, "raman_active": false, "kinetic_energy": "Ge 39%, O 29%, Ca 25%"}, {"frequency_cm-1": 308, "symmetry": "E (⊥ c)", "relative_intensity": 12, "raman_active": true, "kinetic_energy": "O 57%, Ge 24%, Ca 19%"}, {"frequency_cm-1": 338, "symmetry": "E (⊥ c)", "relative_intensity": 12, "raman_active": true, "kinetic_energy": "O 84%"}, {"frequency_cm-1": 359, "symmetry": "E (⊥ c)", "relative_intensity": 24, "raman_active": true, "kinetic_energy": "O 89%"}, {"frequency_cm-1": 382, "symmetry": "E (⊥ c)", "relative_intensity": 3, "raman_active": true, "kinetic_energy": "O 78%, Ge 19%"}, {"frequency_cm-1": 386, "symmetry": "A1", "relative_intensity": null, "raman_active": true, "kinetic_energy": "O 82%, Ge 17%"}, {"frequency_cm-1": 438, "symmetry": "A2 (∥ c)", "relative_intensity": 1, "raman_active": false, "kinetic_energy": "O 91%"}, {"frequency_cm-1": 445, "symmetry": "E (⊥ c)", "relative_intensity": 5, "raman_active": true, "kinetic_energy": "O 81%, Ge 16%"}, {"frequency_cm-1": 509, "symmetry": "A1", "relative_intensity": null, "raman_active": true, "kinetic_energy": "O 92%"}, {"frequency_cm-1": 542, "symmetry": "E (⊥ c)", "relative_intensity": 0, "raman_active": true, "kinetic_energy": "O 84%, Ge 16%", "motion": "stretches Ge–O"}, {"frequency_cm-1": 556, "symmetry": "E (⊥ c)", "relative_intensity": 5, "raman_active": true, "kinetic_energy": "O 83%, Ge 16%", "motion": "stretches Ge–O"}, {"frequency_cm-1": 564, "symmetry": "A1", "relative_intensity": null, "raman_active": true, "kinetic_energy": "O 82%, Ge 18%", "motion": "stretches Ge–O"}, {"frequency_cm-1": 573, "symmetry": "A2 (∥ c)", "relative_intensity": 26, "raman_active": false, "kinetic_energy": "O 80%, Ge 20%", "motion": "stretches Ge–O"}, {"frequency_cm-1": 712, "symmetry": "E (⊥ c)", "relative_intensity": 5, "raman_active": true, "kinetic_energy": "O 91%", "motion": "stretches Ge–O"}, {"frequency_cm-1": 716, "symmetry": "E (⊥ c)", "relative_intensity": 100, "raman_active": true, "kinetic_energy": "O 89%", "motion": "stretches Ge–O"}, {"frequency_cm-1": 772, "symmetry": "A1", "relative_intensity": null, "raman_active": true, "kinetic_energy": "O 94%", "motion": "stretches Ge–O"}, {"frequency_cm-1": 782, "symmetry": "A2 (∥ c)", "relative_intensity": 20, "raman_active": false, "kinetic_energy": "O 79%, Ge 21%", "motion": "stretches Ge–O"}, {"frequency_cm-1": 798, "symmetry": "A2 (∥ c)", "relative_intensity": 35, "raman_active": false, "kinetic_energy": "O 86%", "motion": "stretches Ge–O"}, {"frequency_cm-1": 798, "symmetry": "A1", "relative_intensity": null, "raman_active": true, "kinetic_energy": "O 89%", "motion": "stretches Ge–O"}, {"frequency_cm-1": 804, "symmetry": "E (⊥ c)", "relative_intensity": 3, "raman_active": true, "kinetic_energy": "O 94%", "motion": "stretches Ge–O"}, {"frequency_cm-1": 823, "symmetry": "A2 (∥ c)", "relative_intensity": 0, "raman_active": false, "kinetic_energy": "O 90%", "motion": "stretches Ge–O"}, {"frequency_cm-1": 825, "symmetry": "E (⊥ c)", "relative_intensity": 7, "raman_active": true, "kinetic_energy": "O 80%, Ge 19%", "motion": "stretches Ge–O"}, {"frequency_cm-1": 837, "symmetry": "A1", "relative_intensity": null, "raman_active": true, "kinetic_energy": "O 91%", "motion": "stretches Ge–O"}]}, "structure": {"cell": {"a": 8.013, "c": 5.071}, "sites": [["Ca", "3e", 0.4138, 0, 0], ["Zn", "1a", 0, 0, 0], ["Ge", "2d", "1/3", "2/3", 0.5229], ["Ge", "3f", 0.7598, 0, 0.5], ["O", "2d", "1/3", "2/3", 0.1864], ["O", "6g", 0.0845, 0.2318, 0.258], ["O", "6g", 0.1434, 0.6797, 0.6848]], "relaxed_in": "r²SCAN", "starting_structure": "a calculated one from the Alexandria database"}, "ground_state": {"method": "r²SCAN", "program": "dft", "energy_above_hull_meV_per_atom": 25, "magnetic_order": "none"}, "notes_on_the_results": {"notes": ["The Born charges, as means over directions and each element's atoms, are 2.55 for Ca, 2.28 for Zn, 3.36 for Ge and −1.91 for O. A line's dipole needn't follow from the mean Born charges, since their principal values run from 1.96 to 2.92 for Zn and from −2.79 to −1.36 for O."]}, "run_times": {"this_property": ["r²SCAN DFPT Γ-point phonons, permittivity and Born charges with their ground state (23 atoms, 36 k-points, further k-points of its own for the field's response): 62 s on 16 vCPUs (AMD EPYC)."]}}